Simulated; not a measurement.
{"formula": "BaCoSi", "space_group": "P4/nmm", "property": "relaxed structure and formation energy", "method": {"name": "r²SCAN+rVV10", "program": "dft", "known_error": "On layered crystals in our tests, it missed measured formation enthalpies by 0.08 eV per atom and volumes by 1.9% on average. Its competing phases and elements may have used one too. Put on one zero, their energies agreed within 0.13 meV per atom in nine of ten, but about one magnetic run in fifty ended in another state."}, "notes": ["A learned potential took the relaxation's first steps, and DFT finished it. No distortion of lower symmetry was looked for, except any that an order of spins or orbitals brings, so the crystal may be unstable against one.", "The hull is built from a list of measured and predicted phases of these elements, in the same method. Most of those were relaxed by a learned potential and then loosely by DFT, which in a few left the potential's cell as it was.", "In our tests the cohesive energies of 22 transition metals missed by 0.4 eV per atom on average, and a compound carries its elements' errors in proportion.", "The states at the Fermi level are averaged over about 0.1 eV.", "Our list of phases has no other structure of this formula, so none was compared.", "r²SCAN puts the magnetic metals Cr, Fe and Co too low in energy beside many of their compounds, so one that has been made can seem unstable, most of all where that element is among its competing phases. In our tests, the formation energies of CoSb, Co₂P, Zr₂Co, HfCo₂, FeGe, FeSi and Cr₃Si lay about 0.1 to 0.2 eV per atom above measured ones, but those of Pt's alloys with Cr or Fe (CrPt₃, FePt, FePt₃ and Fe₃Pt) lay about as far below."], "caution": "Some of these results are doubtful; see the notes after them.", "values": {"formation_energy_eV_per_atom": -0.407, "energy_above_hull_meV_per_atom": 0, "cohesive_energy_eV_per_atom": 4.42, "band_gap_eV": 0.0, "states_at_fermi_level_per_eV_per_atom": 0.44, "unenhanced_sommerfeld_coefficient_mJ_per_K2_per_mol_of_atoms": 1.04, "density_g_per_cm3": 4.9, "volume_Å3_per_atom": 25.33, "magnetic_order": "ferromagnetic", "kind_of_order_is_decided_in_this_method": true, "net_moment_μB_per_formula_unit": 0.35, "dimensions_of_bonding": 2, "is_polar": false, "nearest_neighbours_Å": {"Co–Si": 2.24, "Ba–Si": 3.3}, "neighbours": {"Ba": "4 Si at 3.30 Å, 4 Co at 3.49 Å and 4 Ba at 3.91 Å", "Co": "4 Si at 2.24 Å, 4 Co at 2.77 Å and 4 Ba at 3.49 Å", "Si": "4 Co at 2.24 Å and 4 Ba at 3.30 Å"}, "shortest_distances_of_other_pairs_Å": {"Si–Si": 3.53}, "lowest_mixture_of_other_formulas": [{"formula": "Ba2Si", "space_group": "Pnma", "share_of_atoms": 0.5, "formation_energy_eV_per_atom": -0.471, "structure_is_from": "the Materials Project"}, {"formula": "Co3Si", "space_group": "Fm-3m", "share_of_atoms": 0.333, "formation_energy_eV_per_atom": -0.253, "structure_is_by_analogy": true}, {"formula": "CoSi", "space_group": "P2_13", "share_of_atoms": 0.167, "formation_energy_eV_per_atom": -0.504, "structure_is_from": "the Materials Project"}], "energy_above_that_mixture_meV_per_atom": -3}, "structure": {"origin_choice": 2, "cell": {"a": 3.915, "c": 9.918}, "sites": [["Ba", "2c", 0.25, 0.25, 0.291], ["Co", "2a", 0.75, 0.25, 0], ["Si", "2c", 0.25, 0.25, 0.8893]], "relaxed_in": "r²SCAN+rVV10", "before_relaxation": {"source": "a calculated one from the Open Quantum Materials Database", "space_group": "P4/nmm", "origin_choice": 2, "cell": {"a": 3.937, "c": 10.005}, "sites": [["Ba", "2c", 0.25, 0.25, 0.2906], ["Co", "2a", 0.75, 0.25, 0], ["Si", "2c", 0.25, 0.25, 0.8887]]}}, "notes_on_the_results": {"notes": ["The strongest bonds, judged by their lengths, form layers, and the shortest contact between those is Ba–Ba at 4.99 Å.", "The formation energy is relative to bcc Ba, ferromagnetic fcc Co (lower in r²SCAN+rVV10 than its usual form) and diamond Si.", "DFT often gives a metal weak moments that the real one lacks, so this one's may not be real."]}, "run_times": {"relaxation_and_ground_state": ["The learned potential PET-OMat, first guess at the structure, which DFT may not use (6 atoms): 9 s on 4 vCPUs (Intel Xeon).", "r²SCAN+rVV10 single point, 6 runs: from 8 s (6 atoms, 200 k-points, light settings) to 29 s (6 atoms, 200 k-points, spin-polarised, light settings) on 4 vCPUs (AMD EPYC), summing to 1.7 min.", "r²SCAN+rVV10 single point, 2 runs (12 atoms, spin-polarised, light settings): 11 s (100 k-points) and 16 s (128 k-points) on 16 vCPUs (AMD EPYC).", "r²SCAN+rVV10 relaxation, 3 runs (6 atoms): from 13 s (256 k-points, spin-polarised, 6 steps) to 22 s (588 k-points, spin-polarised, 5 steps) on 16 vCPUs (AMD EPYC), summing to 48 s.", "r²SCAN+rVV10 relaxation (6 atoms, 256 k-points, 5 steps): 19 s on 4 vCPUs (AMD EPYC).", "r²SCAN+rVV10 single point with band energies (6 atoms, 588 k-points, bands at 156 k-points, spin-polarised): 21 s on 16 vCPUs (AMD EPYC).", "Together these used 34 vCPU-minutes."]}}